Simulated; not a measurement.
{"material": "amorphous SiO₂/largely crystalline HfO₂ with an oxide layer of 75% V and 25% Ti", "family": "dipole layers between amorphous silica and largely crystalline hafnia", "design": {"dopant": "V", "codopant": "Ti", "share": 25}, "added_cations_1e14_per_cm2": {"Ti": 1.81, "V": 5.44}, "method": "Learned potentials made this structure. NEP89 quenched the two films, and PET-MAD relaxed them, and then, with every mass set to 25 u, melted the middle of the stack at 5000 K, held it at 3200 K for 4.5 ps, cooled it to 1400 K in 9 ps and then to 100 K, and relaxed it. r²SCAN at 500 eV (PAW, Γ point, dipole correction) then relaxed it for up to 12 steps, towards 0.12 eV/Å. Atoms tagged 0 stayed where the potentials put them, and those tagged 2 moved as one body. The undoped stacks' and crystalline oxides' values were calculated beforehand in the DFT code, with the same PAW files. A threshold shift is the vacuum step of a blank, which is the same stack with a layer of HfO₂, less this stack's.", "check_against_measurements": "This method missed its check: for six elements, differences between mean shifts were 0.32 V off, where 0.25 was allowed and predicting no change gives 0.44. That supports a large change's direction, and not its size. The other quantities are unchecked. Measured with Ti alone, in other stacks: about +0.25 V for 1 nm of its oxide (Maeng et al., Applied Physics Letters 96, 082905, 2010). No measured shift was compared for V.", "limits": "There is no silicon channel, gate metal or fixed charge, and the layer was put at the interface by hand. The potentials have no explicit long-range electrostatics. PET-MAD's energies favour large dipoles more than r²SCAN's do, so it probably exaggerates differences between layers. The slab's free faces can set its gap. The melt's height is fixed by an assumed volume for each oxide, which the added thickness mostly repeats.", "note": "This is one small glass. Its step scatters from glass to glass by 0.6 to 1.2 V, depending on the layer, so only the mean of many is a prediction. A state's shares are as the DFT code divides it among the atoms, and another division would give other shares.", "zero_of_the_shifts": "The blank only adds HfO₂ to HfO₂, which should shift nothing, yet its vacuum step lies 0.26 ± 0.05 V from that of the stack with no layer, for an unknown cause. So the zero of these shifts is unsure by about that much, and those from the blank were mostly more negative than the measured ones. This layer's mean shift is negative from the blank and positive from the stack with no layer, so the calculation doesn't show which way it moves a threshold.", "threshold_shift_of_all_cells_V": {"mean": -0.222, "standard_error": 0.061, "cells": 125, "mean_from_the_stack_with_no_layer": 0.061}, "r2SCAN": {"vacuum_step_hafnia_less_silica_eV": -1.211, "slab_gap_eV": 1.482, "highest_filled_state_shares": {"O": 0.95, "Si": 0.0, "Hf": 0.05, "Ti": 0.0, "V": 0.0}, "lowest_empty_state_shares": {"O": 0.24, "Si": 0.01, "Hf": 0.01, "Ti": 0.0, "V": 0.74}, "threshold_shift_V": -0.647, "largest_force_left_eV_per_angstrom": 0.108, "dopants": {"Ti": {"effective_coordination_number": 4.41, "oxygen_bond_angstrom": 1.871, "share_of_its_oxygens_on_Si": 0.0, "share_of_its_oxygens_on_Hf": 0.7}, "V": {"effective_coordination_number": 3.63, "oxygen_bond_angstrom": 1.716, "share_of_its_oxygens_on_Si": 0.14, "share_of_its_oxygens_on_Hf": 0.38}}, "Si_O_Si_bridges": 46, "oxygens_on_one_Si": 4, "O_O_bonds": 0}, "structure_from_the_learned_potentials": {"cell_angstrom": [10.5, 10.5, 30.0], "elements": "O O Si O Si O O O O O Si Si O O O O O O O Si O O Si O O O O O Si O O O O Si O Si O Si O O Si O O O Si O O O Si O Si Si Si Si Si O O O O O O O O O Si Si Si Si O Si O Si Hf O O O Hf Hf O O O O O O Hf Hf O O O O O O O O O O O O O O O Hf Hf O O Hf Hf O O Hf Hf O O O Hf O O Hf Hf Hf O Hf O O O O O Hf O O Hf Hf O Hf O O O O Hf Hf O O Hf Hf O Ti O O O O O V Ti O V V O O O O V V O O O O O O V O O", "tags": "000100110111100000111011001101010000010101100100101111111100111110000000112212212121222121111221222222112111122221221122112121122211211112121112111111111111111111111111111", "positions_angstrom": [[3.497, 2.172, 6.349], [4.709, 10.22, 8.676], [0.591, 2.062, 8.711], [7.436, 2.554, 9.413], [2.102, 1.363, 6.359], [1.678, 7.81, 5.252], [0.662, 2.007, 10.346], [3.463, 4.181, 12.256], [9.574, 1.588, 8.368], [8.463, 0.382, 10.548], [6.906, 4.011, 9.83], [9.484, 5.097, 11.407], [5.583, 3.868, 10.749], [1.025, 2.388, 5.694], [9.637, 4.157, 6.442], [4.038, 8.484, 5.904], [7.383, 0.137, 8.318], [5.687, 0.768, 6.509], [4.724, 7.178, 10.882], [3.961, 3.813, 10.731], [10.291, 5.849, 10.203], [10.448, 8.305, 8.984], [4.503, 1.113, 9.675], [8.057, 4.64, 10.764], [1.365, 6.654, 7.632], [8.922, 6.267, 8.063], [8.318, 7.597, 10.335], [2.325, 7.605, 9.87], [2.509, 8.99, 6.01], [8.817, 9.081, 12.457], [2.26, 10.498, 5.484], [3.471, 2.244, 10.437], [4.19, 7.248, 8.28], [8.236, 1.189, 9.186], [9.948, 6.637, 5.717], [6.011, 10.142, 7.651], [7.526, 5.428, 6.022], [3.694, 6.724, 9.727], [5.747, 3.474, 6.424], [4.97, 9.17, 12.675], [4.978, 2.168, 6.964], [9.156, 6.31, 12.465], [10.255, 3.8, 12.035], [4.911, 2.234, 8.607], [9.001, 5.64, 6.571], [6.775, 7.338, 12.505], [5.216, 6.1, 6.384], [1.629, 1.094, 7.908], [0.326, 2.254, 11.934], [0.963, 3.523, 8.071], [5.19, 7.591, 12.38], [9.492, 7.019, 9.369], [5.422, 0.213, 12.479], [2.759, 1.349, 13.828], [8.276, 7.605, 11.977], [3.484, 5.089, 9.794], [4.313, 6.654, 13.408], [1.691, 2.085, 12.818], [6.573, 4.87, 8.477], [2.074, 9.091, 7.562], [4.251, 1.074, 13.222], [5.382, 0.612, 10.912], [9.728, 1.173, 12.541], [9.832, 1.507, 15.299], [8.491, 0.158, 12.137], [6.244, 4.941, 6.87], [4.938, 7.596, 6.912], [1.471, 7.997, 8.557], [6.199, 8.6, 7.184], [1.042, 6.544, 6.033], [1.518, 5.007, 5.749], [0.704, 3.779, 6.469], [9.825, 9.214, 20.642], [4.754, 1.431, 17.189], [6.363, 6.522, 22.933], [9.863, 3.999, 22.744], [8.069, 1.229, 19.365], [8.113, 5.407, 23.226], [8.108, 9.286, 24.679], [8.057, 1.682, 17.255], [6.363, 3.998, 22.742], [7.015, 0.45, 12.82], [2.862, 6.521, 22.935], [2.946, 7.455, 18.784], [4.612, 5.408, 23.225], [1.111, 0.159, 23.211], [8.116, 6.847, 24.746], [8.096, 7.94, 20.37], [9.862, 1.278, 22.925], [1.891, 6.343, 12.322], [4.215, 8.821, 16.751], [6.432, 1.93, 15.136], [4.964, 7.686, 20.763], [4.61, 9.287, 24.683], [4.612, 6.846, 24.748], [8.108, 5.171, 21.027], [6.36, 9.25, 22.73], [4.61, 4.033, 24.694], [9.862, 6.524, 22.924], [4.61, 1.591, 24.74], [9.863, 9.253, 22.728], [6.363, 7.996, 24.316], [4.647, 6.35, 19.45], [4.825, 10.485, 21.024], [2.862, 9.248, 22.729], [6.368, 3.776, 20.648], [9.859, 3.814, 20.609], [8.179, 2.649, 20.824], [8.045, 10.436, 21.062], [1.111, 5.407, 23.224], [9.863, 7.995, 24.31], [1.113, 4.033, 24.696], [1.112, 1.59, 24.742], [0.902, 10.486, 21.022], [2.862, 7.996, 24.316], [2.861, 1.274, 22.924], [2.967, 5.068, 19.206], [4.664, 1.142, 19.395], [9.862, 2.74, 24.323], [6.362, 2.74, 24.322], [4.543, 2.596, 20.837], [0.479, 10.416, 15.584], [8.111, 4.033, 24.698], [8.901, 7.188, 17.482], [2.86, 3.997, 22.74], [6.229, 7.342, 15.747], [4.131, 4.022, 16.848], [4.61, 0.158, 23.21], [1.107, 6.846, 24.746], [6.362, 1.274, 22.927], [8.065, 6.356, 19.206], [2.879, 3.701, 20.658], [8.112, 1.591, 24.744], [1.056, 1.084, 19.326], [1.165, 8.772, 16.784], [6.392, 10.4, 18.962], [0.421, 7.814, 19.854], [1.111, 9.286, 24.682], [1.211, 6.176, 19.257], [8.112, 0.161, 23.21], [9.734, 10.442, 19.056], [4.654, 5.085, 21.086], [6.296, 9.114, 20.596], [2.862, 2.74, 24.32], [2.914, 2.357, 18.781], [9.9, 2.412, 16.819], [1.449, 3.549, 16.855], [1.992, 0.012, 14.337], [2.816, 10.353, 18.86], [0.853, 1.054, 17.206], [6.191, 7.66, 18.434], [5.941, 8.449, 16.819], [2.733, 8.912, 17.784], [9.874, 2.473, 18.877], [3.308, 2.692, 16.891], [6.466, 1.178, 16.502], [1.128, 2.635, 20.682], [9.54, 9.002, 15.504], [6.658, 9.964, 16.162], [9.718, 4.143, 16.062], [10.107, 7.606, 16.333], [0.78, 4.899, 15.999], [10.222, 6.504, 15.125], [9.826, 5.236, 19.131], [1.111, 5.15, 21.053], [3.022, 2.239, 15.191], [0.981, 6.174, 17.188], [6.374, 5.2, 19.121], [2.904, 5.559, 13.22], [1.932, 5.016, 14.663], [6.322, 2.386, 19.166]]}, "structure_after_r2SCAN": {"cell_angstrom": [10.5, 10.5, 30.0], "elements": "O O Si O Si O O O O O Si Si O O O O O O O Si O O Si O O O O O Si O O O O Si O Si O Si O O Si O O O Si O O O Si O Si Si Si Si Si O O O O O O O O O Si Si Si Si O Si O Si Hf O O O Hf Hf O O O O O O Hf Hf O O O O O O O O O O O O O O O Hf Hf O O Hf Hf O O Hf Hf O O O Hf O O Hf Hf Hf O Hf O O O O O Hf O O Hf Hf O Hf O O O O Hf Hf O O Hf Hf O Ti O O O O O V Ti O V V O O O O V V O O O O O O V O O", "tags": "000100110111100000111011001101010000010101100100101111111100111110000000112212212121222121111221222222112111122221221122112121122211211112121112111111111111111111111111111", "positions_angstrom": [[3.497, 2.172, 6.349], [4.709, 10.22, 8.676], [0.591, 2.062, 8.711], [7.438, 2.55, 9.418], [2.102, 1.363, 6.359], [1.678, 7.81, 5.252], [0.708, 2.015, 10.338], [3.552, 4.219, 12.265], [9.574, 1.588, 8.368], [8.52, 0.396, 10.541], [6.934, 4.018, 9.823], [9.514, 5.1, 11.396], [5.623, 3.883, 10.752], [1.025, 2.388, 5.694], [9.637, 4.157, 6.442], [4.038, 8.484, 5.904], [7.383, 0.137, 8.318], [5.687, 0.768, 6.509], [4.743, 7.227, 10.869], [4.008, 3.819, 10.737], [10.321, 5.854, 10.194], [10.448, 8.305, 8.984], [4.544, 1.114, 9.68], [8.092, 4.65, 10.742], [1.365, 6.654, 7.632], [8.922, 6.267, 8.063], [8.338, 7.589, 10.325], [2.333, 7.61, 9.866], [2.509, 8.99, 6.01], [8.9, 9.083, 12.425], [2.26, 10.498, 5.484], [3.526, 2.24, 10.466], [4.19, 7.248, 8.28], [8.236, 1.189, 9.186], [9.948, 6.637, 5.717], [6.011, 10.142, 7.651], [7.526, 5.428, 6.022], [3.705, 6.738, 9.73], [5.747, 3.474, 6.424], [5.024, 9.244, 12.641], [4.978, 2.168, 6.964], [9.185, 6.31, 12.455], [10.286, 3.803, 12.017], [4.911, 2.234, 8.607], [9.001, 5.64, 6.571], [6.82, 7.393, 12.475], [5.216, 6.1, 6.384], [1.629, 1.094, 7.908], [0.396, 2.274, 11.924], [0.963, 3.523, 8.071], [5.245, 7.666, 12.348], [9.508, 7.013, 9.36], [5.53, 0.273, 12.448], [2.913, 1.488, 13.78], [8.328, 7.616, 11.961], [3.514, 5.099, 9.81], [4.392, 6.736, 13.396], [1.779, 2.164, 12.792], [6.573, 4.87, 8.477], [2.074, 9.091, 7.562], [4.4, 1.195, 13.177], [5.494, 0.641, 10.873], [9.836, 1.154, 12.532], [10.078, 1.73, 15.219], [8.583, 0.161, 12.123], [6.244, 4.941, 6.87], [4.938, 7.596, 6.912], [1.471, 7.997, 8.557], [6.199, 8.6, 7.184], [1.042, 6.544, 6.033], [1.518, 5.007, 5.749], [0.704, 3.779, 6.469], [10.099, 9.423, 20.544], [5.001, 1.656, 17.089], [6.644, 6.736, 22.834], [10.144, 4.213, 22.644], [8.345, 1.436, 19.284], [8.393, 5.62, 23.126], [8.389, 9.5, 24.58], [8.327, 1.865, 17.174], [6.644, 4.211, 22.642], [7.117, 0.474, 12.81], [3.143, 6.735, 22.836], [3.228, 7.676, 18.675], [4.893, 5.621, 23.126], [1.392, 0.373, 23.112], [8.396, 7.061, 24.646], [8.373, 8.162, 20.234], [10.142, 1.492, 22.826], [1.972, 6.383, 12.286], [4.463, 9.064, 16.623], [6.695, 2.193, 15.079], [5.273, 7.893, 20.637], [4.891, 9.5, 24.584], [4.893, 7.06, 24.649], [8.384, 5.389, 20.926], [6.64, 9.464, 22.631], [4.891, 4.247, 24.595], [10.143, 6.738, 22.824], [4.891, 1.805, 24.641], [10.143, 9.467, 22.629], [6.644, 8.21, 24.217], [4.931, 6.569, 19.33], [5.106, 10.696, 20.915], [3.143, 9.461, 22.63], [6.641, 3.989, 20.547], [10.135, 4.025, 20.521], [8.453, 2.865, 20.736], [8.324, 10.651, 20.963], [1.392, 5.621, 23.125], [10.143, 8.208, 24.211], [1.394, 4.247, 24.597], [1.392, 1.804, 24.643], [1.174, 10.7, 20.915], [3.143, 8.21, 24.217], [3.142, 1.488, 22.825], [3.248, 5.286, 19.094], [4.936, 1.349, 19.296], [10.143, 2.954, 24.224], [6.642, 2.953, 24.222], [4.813, 2.81, 20.726], [0.681, 10.607, 15.517], [8.392, 4.246, 24.599], [9.17, 7.387, 17.384], [3.141, 4.211, 22.641], [6.458, 7.588, 15.585], [4.329, 4.232, 16.713], [4.891, 0.372, 23.11], [1.388, 7.06, 24.646], [6.642, 1.488, 22.828], [8.345, 6.558, 19.108], [3.162, 3.932, 20.563], [8.392, 1.805, 24.645], [1.324, 1.294, 19.24], [1.395, 8.965, 16.699], [6.66, 10.604, 18.846], [0.712, 8.054, 19.729], [1.391, 9.499, 24.583], [1.488, 6.401, 19.171], [8.392, 0.374, 23.111], [10.004, 10.644, 18.957], [4.934, 5.304, 20.973], [6.582, 9.337, 20.507], [3.143, 2.954, 24.22], [3.182, 2.584, 18.674], [10.17, 2.617, 16.748], [1.648, 3.725, 16.822], [2.205, 0.124, 14.3], [3.083, 10.57, 18.748], [1.096, 1.237, 17.126], [6.45, 7.863, 18.261], [6.185, 8.681, 16.682], [2.992, 9.123, 17.675], [10.129, 2.682, 18.799], [3.54, 2.884, 16.808], [6.729, 1.414, 16.434], [1.411, 2.861, 20.573], [9.781, 9.176, 15.399], [6.909, 10.206, 16.049], [9.921, 4.342, 16.017], [10.371, 7.79, 16.238], [0.983, 5.087, 15.967], [10.481, 6.653, 15.053], [10.109, 5.451, 19.045], [1.392, 5.376, 20.956], [3.2, 2.415, 15.11], [1.244, 6.389, 17.108], [6.658, 5.408, 19.014], [3.019, 5.63, 13.176], [2.137, 5.144, 14.65], [6.6, 2.601, 19.06]]}, "run_times": ["melt and quench of 2 cells with the learned potential PET-MAD, 64 runs (171 atoms): 2,806 to 5,474 s each on 4 vCPUs (AMD EPYC, Intel Xeon).", "r²SCAN relaxation, 127 runs (171 atoms): 115 to 875 s each on 16 vCPUs (AMD EPYC, Intel Xeon).", "HSE06 single point, 4 runs (171 atoms): 516 to 1,240 s each on 16 vCPUs (AMD EPYC, Intel Xeon)."]}